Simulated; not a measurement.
{"formula": "Ti4Pd4Zn", "space_group": "I4/mmm", "property": "plasma frequency and Fermi velocity", "method": {"name": "r²SCAN", "program": "The DFT code and BoltzTraP2 26.3.1", "known_error": "In our tests on 28 metals, its plasma frequencies missed the measured ones by 13% in the median and were mostly too high, most of all in the magnets Fe and FeSn, at 1.7 and 2.6 times the measured."}, "notes": ["BoltzTraP2 interpolated the bands from 357 irreducible k-points. The sums over the Fermi surface are at 300 K, without spin–orbit coupling. The plasma frequency is Drude's, unscreened. All electrons are taken to have one mean free path λ, which isn't calculated. Correlations that make electrons heavier are left out."], "structure": {"cell": {"a": 8.466, "c": 3.833}, "sites": [["Ti", "8i", 0.329, 0, 0], ["Pd", "8h", 0.3334, 0.3334, 0], ["Zn", "2a", 0, 0, 0]], "relaxed_in": "r²SCAN", "starting_structure": "a calculated one from the Alexandria database"}, "values": {"plasma_frequency_eV": 2.66, "rms_fermi_velocity_1e5_m_per_s": 2.33, "resistivity_times_mean_free_path_1e-16_ohm_m2": 17.7, "lowest_plasma_frequency_eV": 2.44, "highest_plasma_frequency_eV": 2.76, "resistivity_times_mean_free_path_along_best_axis_1e-16_ohm_m2": 16.7, "resistivity_times_mean_free_path_along_worst_axis_1e-16_ohm_m2": 20.4}, "ground_state": {"method": "r²SCAN", "program": "dft", "energy_above_hull_meV_per_atom": 90, "magnetic_order": "none"}, "notes_on_the_results": {"notes": ["The plasma frequency is 2.76 eV in the ab plane and 2.44 along c, with a root mean square of 2.66. On their own k-mesh, these sums have 0.77 states per eV and atom at the Fermi level.", "The resistivity times λ is 16.7 × 10⁻¹⁶ Ω m² in the ab plane and 20.4 along c, with a harmonic mean of 17.7."]}, "run_times": {"this_property": ["r²SCAN single point with band energies (9 atoms, 320 k-points, bands at 78 k-points): 25 s on 4 vCPUs (Intel Xeon).", "r²SCAN single point with band energies, 4 runs (9 atoms, 320 k-points): from 5 s (bands at 159 k-points) to 9 s (bands at 320 k-points) on 16 vCPUs (AMD EPYC), summing to 32 s.", "BoltzTraP2, band interpolation and Boltzmann transport, 3 runs (9 atoms): from 4 s (9 bands, 78 irreducible k-points) to 8 s (8 bands, 357 irreducible k-points) on 4 vCPUs (AMD EPYC), summing to 18 s.", "Together these used 11 vCPU-minutes."]}}